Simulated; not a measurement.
{"formula": "Zn2GeO4", "space_group": "R-3", "property": "relaxed structure and ground state", "method": {"name": "AM05", "program": "VASP 6.6.1", "in_general": "The crystal is relaxed with density functional theory in VASP, a plane-wave PAW code, using AM05, a GGA functional, with spin. DFT starts from a learned potential's guess (PET-MAD or PET-OMat) where that lies near the starting structure, and from the starting structure too where the guess goes far. A few collinear magnetic orders are tried wherever a moment survives, and the relaxation keeps the starting symmetry unless such an order lowers it. All this is at 0 K, for perfectly ordered crystals, without zero-point energy, spin–orbit coupling, a Hubbard U or long-range dispersion forces. VASP gives the energies, forces and stresses, and our own optimiser moves the atoms and the cell, with the stress corrected for the finite cutoff."}, "values": {"volume_Å3_per_atom": 13.37, "density_g_per_cm3": 4.74, "band_gap_eV": 2.19, "least_direct_gap_eV": 2.19, "magnetic_order": "none"}, "structure": {"cell": {"a": 14.292, "c": 9.526}, "sites": [["Zn", "18f", 0.0195, 0.2111, 0.0843], ["Zn", "18f", 0.0233, 0.2144, 0.4171], ["Ge", "18f", 0.0182, 0.2132, 0.75], ["O", "18f", 0.002, 0.3274, 0.748], ["O", "18f", 0.0832, 0.2085, 0.9044], ["O", "18f", 0.0862, 0.2091, 0.5974], ["O", "18f", 0.1001, 0.214, 0.2495]], "relaxed_in": "AM05", "starting_structure": "a measured one from the Crystallography Open Database", "before_relaxation": {"space_group": "R-3", "cell": {"a": 14.27, "c": 9.581}, "sites": [["Zn", "18f", 0.021, 0.215, 0.083], ["Zn", "18f", 0.021, 0.215, 0.417], ["Ge", "18f", 0.021, 0.215, 0.75], ["O", "18f", 0.001, 0.329, 0.75], ["O", "18f", 0.091, 0.221, 0.904], ["O", "18f", 0.091, 0.222, 0.597], ["O", "18f", 0.109, 0.223, 0.25]]}}, "measured": ["Measured at an unlisted temperature: a = 14.270 Å and c = 9.581 Å (Soviet Physics Crystallography 15, 387, 1970; COD 9014631). The relaxed volume is 0.3% smaller. In the measured cell, the relaxed fractional coordinates put every atom within 0.17 Å of its measured place."], "notes_on_the_results": {"notes": ["Relaxed Zn₂GeO₄: space group R-3, 42 atoms in the primitive cell, 13.37 Å³ per atom, 4.74 g/cm³", "Neighbours: Zn1 and Zn2 have 4 O at 1.94 to 1.98 Å [ZnO₄ tetrahedron, angles 104 to 117°]. Ge has 4 O (2 at 1.76 and 2 at 1.77 Å) [GeO₄ tetrahedron, angles 106 to 112°]. O1, O2, O3 and O4 have 1 Ge at 1.76 to 1.77 Å and 2 Zn at 1.94 to 1.98 Å. The shortest Zn–Zn distance is 3.17 Å and Zn–Ge 3.17 Å.", "DFT ends in this structure both from the starting structure and from a learned potential's guess.", "Elemental O couldn't be calculated in AM05, so there is no formation energy.", "Magnetism: no moments survive from a start with parallel spins.", "Band gap (AM05): 2.19 eV, direct, at Γ."]}, "run_times": {"this_calculation": ["The learned potential PET-MAD, first guess at the structure, which DFT may not use (42 atoms): 16 s on 4 vCPUs (AMD EPYC).", "VASP, AM05 single point, 3 runs (42 atoms): from 44 min (54 k-points) to 59 min (2×2×2 k-mesh, spin-polarised, light settings) on 32 vCPUs (AMD EPYC), summing to 2.6 h.", "The learned potential PET-OMat, finite-difference Hessian to precondition DFT's relaxation, 2 runs (42 atoms): 15 to 17 s each on 4 vCPUs (Intel Xeon).", "VASP, AM05 relaxation, 2 runs (42 atoms, 2×2×2 k-mesh): 30 min (5 steps) and 82 min (7 steps) on 32 vCPUs.", "VASP, AM05 single point with band energies (42 atoms, 3×3×3 k-mesh, bands at 50 k-points): 31 min on 32 vCPUs (AMD EPYC).", "Together these used 160 vCPU-hours."]}}